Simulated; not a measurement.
{"film": "amorphous GeSe", "guest": "Sb", "charge": "+1", "method": "Plane-wave PAW DFT in our DFT code, at Γ, in fixed periodic cells with one added atom of the guest. Many starts were proposed by a learned potential, and r²SCAN found every structure here, with a cutoff of 330 eV, coarse grids and a held total spin. Energies are single points at those structures, with a free spin and the program's search for lower electronic states, in r²SCAN, r²SCAN+rVV10 and PBEsol at 570 eV, and in HSE06 and DD-PBE0 at 510 eV. (The cutoffs are smooth, and the program's warnings quote their upper ends, 10% higher.) Another method may prefer another site, spin or path than r²SCAN's. DD-PBE0 is PBE0 with 1/ε∞ of exact exchange, here 0.11. A full shell with a wide gap was tested for a magnetic state only in r²SCAN. There is no spin–orbit coupling, and no thermal or zero-point term. A cell's highest filled and lowest empty Kohn–Sham levels are given where they lie at the guest, shifted for its images, which can put them outside the gap.", "cells": "The film is modelled by 6 periodic cells, with no surface, which were chosen from 10 for a low energy and a wide gap. First a learned NEP potential quenched them from the melt at a median rate of about 0.5 K/ps under 0.3 GPa, and the learned PET-MAD-S 1.6 annealed those. r²SCAN, in an earlier build of our DFT code, then aged each by keeping whichever of over 100 local disturbances lowered it, and r²SCAN+rVV10 relaxed it to zero stress. This record uses 2 of them.", "check_against_measurements": "This film and charge haven't been checked. In the method's main check, which it missed, singly charged ions' barriers in SiO₂ and As₂Se₃ were about a quarter too low. Six looser comparisons were from 56% too low to 31% too high, and four disputed or doubtful measurements were missed by factors of 2 to 9.", "known_errors": "Cells' barriers scatter by a median 21% of their mean. A missed chain leaves a barrier too high, and a missed site too low. Searched twice as hard from another seed, 11 barriers under 2.8 eV moved by a mean of 7% (37% at worst). Higher ones are usually too high: 11 moved by a mean of 12% (39% at worst), mostly downwards. The RPA, at r²SCAN's structures, differed from 113 full shells' barriers by a mean of 4%, and VASP's r²SCAN from 14 barriers by 1%. In cells four times as large, 9 barriers at charge +1 moved by a mean of 1.4%, and 3 other saddles weren't found again. Real films have rarer and deeper traps, and other defects, than a few small cells do.", "film_alone": {"atoms_in_a_cell": {"Ge": 52, "Se": 52}, "density_g_per_cm3": 4.72, "r²SCAN_permittivity_at_Γ_as_a_median_of_three_cells": {"static": 15.19, "optical": 8.98}, "gap_at_Γ_eV": {"r²SCAN": 0.98, "r²SCAN+rVV10": 0.97, "PBEsol": 0.78, "HSE06": 1.33, "DD-PBE0": 1.3}}, "definitions": "A cell's barrier is the highest top on the lowest chain of hops found that takes the guest from its lowest site to a site at least 10 Å away, and counts from the lowest site. The search, in r²SCAN, pulled the guest from the low sites in many directions, ran elastic bands between some of them, converged the saddles that mattered, and relaxed to both sides of each. The other methods were run only at the first site and r²SCAN's one or two highest tops, so they can miss their own highest. It's that atom's own barrier, with no field and no other defect. The charge is the whole cell's, and the barrier has no correction for its images. The film's strain energy is that of its atoms as they stand, with the guest taken away, over the untouched film. Its lasting change compares the last site with the first, each emptied and relaxed. Two of the film's atoms count as bonded up to 0.33 Å over their covalent radii's sum, unless both are Si, Ge, B or P and they share two or more N, O or C neighbours. A bond is listed as broken or made only if their distance also changes by over 0.5 Å, and a metal's contacts with metals, Si or Ge aren't listed.", "this_charge's_mean_energy_over_the_stablest_at_mid-gap_eV": {"r²SCAN": 0.0, "HSE06": 0.0}, "mean_barrier_eV": {"r²SCAN": 1.41, "r²SCAN+rVV10": 1.4, "PBEsol": 1.23, "HSE06": 1.52, "DD-PBE0": 1.34}, "methods_spread_percent_of_r²SCAN's": 21, "methods_agree_on_the_cells'_order": true, "rates": {"about": "log₁₀ of the rate a second of such a move, from each method's mean barrier, with an assumed prefactor of 10¹³ a second, no field, and the film and the charge unchanged. An error of 0.2 eV is 1.5 powers of ten at 400 °C.", "100 °C": {"r²SCAN": -6.0, "r²SCAN+rVV10": -5.9, "PBEsol": -3.6, "HSE06": -7.5, "DD-PBE0": -5.1, "r²SCAN's_slowest_and_fastest_cells": [-6.7, -5.4]}, "400 °C": {"r²SCAN": 2.4, "r²SCAN+rVV10": 2.5, "PBEsol": 3.8, "HSE06": 1.6, "DD-PBE0": 3.0, "r²SCAN's_slowest_and_fastest_cells": [2.1, 2.8]}}, "by_cell": {"cell 1": {"search": "7 paths that a learned potential proposed, 177 pulls (52 of them drawing together atoms of the film that had lost a bond) and 7 bands met 151 sites and 39 converged saddles, in 11,575 force calls, of which the last 3,919 gained little or nothing.", "barrier_eV": {"r²SCAN": 1.46, "r²SCAN+rVV10": 1.45, "PBEsol": 1.32, "HSE06": 1.54, "DD-PBE0": 1.44}, "r²SCAN": {"lowest_site": {"film's_bonds_changed": {"broken": {"Ge–Se": 3, "Ge–Ge": 1}, "made": {"Ge–Se": 3}}, "neighbours_Å": "Ge 2.67, Ge 2.68, Se 2.73", "guest's_Bader_charge_e": 0.55, "cell's_moment_μB": 0, "film's_strain_energy_eV": 1.99, "atoms_within_3.6_Å_of_the_guest_xyz": "Ge 1.10 -0.52 2.38; Ge 0.72 -2.54 -0.42; Se -2.14 -1.48 0.83; Se 2.98 1.13 -0.45; Se -2.42 0.40 -2.40; Ge -1.98 -0.17 2.99"}, "highest_top": {"distance_from_the_lowest_site_Å": 8.8, "film's_bonds_changed_since_then": {"broken": {"Ge–Se": 6}, "made": {"Ge–Ge": 2, "Ge–Se": 4}}, "neighbours_Å": "Se 2.53, Se 2.70", "guest's_Bader_charge_e": 0.33, "cell's_moment_μB": 0, "film's_strain_energy_eV": 2.61, "atoms_within_3.6_Å_of_the_guest_xyz": "Se 0.51 -1.34 2.09; Se 2.60 0.01 -0.70; Ge -1.21 -1.74 -2.44; Ge -2.91 -0.05 -1.51; Ge -3.08 -0.30 1.14; Ge 1.77 1.71 -2.24; Ge 1.63 0.63 2.92; Ge 0.11 0.14 -3.47"}, "hops": [{"top_eV": 1.4, "neighbours_at_the_top_Å": "Se 2.70, Se 2.74, Ge 2.92, Ge 3.17", "next_site_eV": 1.0, "neighbours_there_Å": "Se 2.63, Ge 2.66, Se 2.73", "guest_moves_Å": 2.4, "film's_largest_move_Å": 1.4, "lesser_sites_passed": 5}, {"top_eV": 1.43, "neighbours_at_the_top_Å": "Se 2.58, Ge 2.58, Se 2.87", "next_site_eV": 0.72, "neighbours_there_Å": "Se 2.61, Se 2.62, Ge 2.67", "guest_moves_Å": 2.1, "film's_largest_move_Å": 1.0, "lesser_sites_passed": 1}, {"top_eV": 1.34, "neighbours_at_the_top_Å": "Se 2.61, Se 2.69, Ge 3.12, Ge 3.13", "next_site_eV": 0.43, "neighbours_there_Å": "Se 2.64, Se 2.71, Ge 2.79", "guest_moves_Å": 2.8, "film's_largest_move_Å": 1.0, "lesser_sites_passed": 4}, {"top_eV": 1.31, "neighbours_at_the_top_Å": "Se 2.55, Ge 2.75, Se 2.99, Ge 3.17", "next_site_eV": 0.95, "neighbours_there_Å": "Se 2.54, Se 2.69, Ge 2.74, Ge 3.18", "guest_moves_Å": 4.5, "film's_largest_move_Å": 1.3, "lesser_sites_passed": 5}, {"top_eV": 1.46, "neighbours_at_the_top_Å": "Se 2.53, Se 2.70", "next_site_eV": 0.63, "neighbours_there_Å": "Se 2.64, Ge 2.69, Ge 2.69, Se 2.83", "guest_moves_Å": 1.0, "film's_largest_move_Å": 1.8, "lesser_sites_passed": 1}, {"top_eV": 1.22, "neighbours_at_the_top_Å": "Se 2.57, Se 2.72, Ge 2.89, Ge 2.93", "next_site_eV": 0.84, "neighbours_there_Å": "Se 2.60, Se 2.70, Ge 2.75", "guest_moves_Å": 4.3, "film's_largest_move_Å": 4.9, "lesser_sites_passed": 8}], "film's_bonds_changed_at_the_end": {"broken": {"Ge–Se": 7}, "made": {"Ge–Se": 6}}, "lasting_change_in_the_film_eV": -0.46}}, "cell 2": {"search": "9 paths that a learned potential proposed, 229 pulls (83 of them drawing together atoms of the film that had lost a bond) and 4 bands met 198 sites and 54 converged saddles, in 14,427 force calls, of which the last 3,920 gained little or nothing.", "barrier_eV": {"r²SCAN": 1.36, "r²SCAN+rVV10": 1.35, "PBEsol": 1.14, "HSE06": 1.49, "DD-PBE0": 1.25}, "r²SCAN": {"lowest_site": {"film's_bonds_changed": {"broken": {"Ge–Se": 2}, "made": {"Ge–Se": 1}}, "neighbours_Å": "Se 2.57, Se 2.68, Ge 2.72, Se 3.16", "guest's_Bader_charge_e": 0.78, "cell's_moment_μB": 0, "film's_strain_energy_eV": 2.38, "atoms_within_3.6_Å_of_the_guest_xyz": "Se -2.27 -0.23 1.19; Se -1.00 -1.20 -2.18; Ge -0.50 2.29 -1.39; Se -0.19 -3.08 0.69; Se 2.75 0.45 -1.82; Ge 1.54 2.60 1.45"}, "highest_top": {"distance_from_the_lowest_site_Å": 10.3, "film's_bonds_changed_since_then": {"broken": {"Ge–Se": 2}, "made": {"Ge–Se": 2}}, "neighbours_Å": "Se 2.53, Se 2.77, Ge 2.78, Se 3.05", "guest's_Bader_charge_e": 0.79, "cell's_moment_μB": 0, "film's_strain_energy_eV": 2.67, "atoms_within_3.6_Å_of_the_guest_xyz": "Se 1.77 0.50 -1.74; Se -2.19 0.17 -1.69; Ge -0.54 2.69 0.46; Se 2.48 0.74 1.61; Se -2.58 -1.80 1.46; Ge 2.27 2.57 -0.52"}, "hops": [{"top_eV": 1.36, "neighbours_at_the_top_Å": "Se 2.58, Se 2.83, Se 2.90, Se 3.09, Se 3.18", "next_site_eV": 0.42, "neighbours_there_Å": "Ge 2.67, Se 2.68, Se 2.72", "guest_moves_Å": 3.3, "film's_largest_move_Å": 2.1, "lesser_sites_passed": 6}, {"top_eV": 0.8, "neighbours_at_the_top_Å": "Se 2.66, Ge 2.67, Se 2.87, Se 2.96", "next_site_eV": 0.12, "neighbours_there_Å": "Se 2.63, Ge 2.66, Se 2.70", "guest_moves_Å": 1.1, "film's_largest_move_Å": 1.3}, {"top_eV": 1.2, "neighbours_at_the_top_Å": "Se 2.67, Se 2.69, Ge 2.81, Ge 2.86, Se 3.11", "next_site_eV": 0.21, "neighbours_there_Å": "Se 2.69, Ge 2.73, Se 2.77, Ge 2.83", "guest_moves_Å": 5.8, "film's_largest_move_Å": 1.7, "lesser_sites_passed": 6}, {"top_eV": 1.33, "neighbours_at_the_top_Å": "Ge 2.60, Se 2.64, Se 3.03", "next_site_eV": 0.75, "neighbours_there_Å": "Se 2.57, Ge 2.70, Se 2.74, Se 3.10", "guest_moves_Å": 1.5, "film's_largest_move_Å": 1.5, "lesser_sites_passed": 2}, {"top_eV": 1.25, "neighbours_at_the_top_Å": "Se 2.55, Ge 2.63", "next_site_eV": 0.82, "neighbours_there_Å": "Se 2.71, Ge 2.80, Ge 2.81, Se 3.09", "guest_moves_Å": 1.1, "film's_largest_move_Å": 1.0}, {"top_eV": 1.36, "neighbours_at_the_top_Å": "Se 2.53, Se 2.77, Ge 2.78, Se 3.05", "next_site_eV": 1.18, "neighbours_there_Å": "Se 2.54, Se 2.72, Ge 2.80, Se 3.18", "guest_moves_Å": 2.6, "film's_largest_move_Å": 1.8, "lesser_sites_passed": 5}], "film's_bonds_changed_at_the_end": {"broken": {"Ge–Se": 3}, "made": {"Ge–Se": 3}}, "lasting_change_in_the_film_eV": 0.74}}}, "doubts": ["Some of these results are doubtful; see the notes after them."], "notes_on_the_results": {"doubts": ["In cell 2 the guest leaves the film damaged, so a lower way probably exists, which may be a collective one."]}, "run_times": ["further relaxations at one charge, in r²SCAN at the searches' cutoff, in our DFT code, 2 runs (105 atoms): 163 to 166 s each on one H100.", "a stretch of the search for hops, in r²SCAN at the searches' cutoff, in our DFT code, 4 runs (105 atoms): 422 to 1,127 s each on one H100.", "searches for saddles and their ends with a learned potential, and not DFT, 4 runs (105 atoms): 424 to 592 s each on one shared H100.", "saddles from proposed paths, in r²SCAN at the searches' cutoff, in our DFT code, 2 runs (105 atoms): 354 to 360 s each on one H100.", "single points in r²SCAN, with the search for lower states, in our DFT code, 8 runs (104 to 105 atoms): 364 to 2,077 s each on 8 vCPUs (AMD EPYC 9755).", "single points in r²SCAN, then r²SCAN+rVV10, then PBEsol, with the search for lower states, in our DFT code, 6 runs (105 atoms): 374 to 668 s each on 8 vCPUs (AMD EPYC 9755).", "single points in HSE06, then DD-PBE0, with the search for lower states, in our DFT code, 6 runs (105 atoms): 46 to 55 s each on one H100.", "relaxations of the film with the guest taken out, in r²SCAN at the searches' cutoff, in our DFT code, 2 runs (104 atoms): 829 to 1,731 s each on 4 vCPUs (AMD EPYC 9755)."]}